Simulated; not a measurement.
{"formula": "AgIn5Se4S4", "space_group": "P-42m", "property": "refractive index and optical absorption", "method": {"name": "r²SCAN+rVV10 by independent particles, moved to HSE06's gap, without excitons, local fields, phonons or spin–orbit coupling", "program": "dft", "known_error": "In our tests on 54 crystals with direct gaps over 1.2 eV, it missed the refractive index measured below the gap by 3% on average, while Abbe numbers were about a quarter too high, and absorption near the edge was often only half the measured."}, "notes": ["The onsets share the error of HSE06's gap. In our tests on 80 compounds of Cu or Ag, HSE06 missed the measured gap by 0.35 eV on average, and was usually too narrow.", "The remaining notes are on the crystal's structure and ground state.", "r²SCAN+rVV10 puts Cu's and Ag's filled d levels too high, so such a compound's gap is typically 0.6 to 1.1 eV too narrow, and can close."], "caution": "Some of these results are doubtful; see the notes after them.", "structure": {"cell": {"a": 5.71, "c": 11.484}, "sites": [["Ag", "1a", 0, 0, 0], ["In", "1b", 0.5, 0.5, 0.5], ["In", "4m", 0, 0.5, 0.2566], ["Se", "4n", 0.2755, 0.2755, 0.1227], ["S", "4n", 0.2338, 0.2338, 0.6081]], "relaxed_in": "r²SCAN+rVV10", "starting_structure": "a calculated one, made by putting other elements into a structure from the Materials Project or the Crystallography Open Database and relaxing it with the learned potential PET-OMat"}, "values": {"refractive_index_at_long_wavelengths": 2.54, "electronic_permittivity": 6.45, "refractive_index_at_589_nm": 2.75, "refractive_index_at_589_nm_by_polarisation": {"across c": 2.67, "along c": 2.88}, "birefringence_at_long_wavelengths": 0.03, "birefringence_at_589_nm": 0.21, "abbe_number": null, "onset_of_direct_absorption_at_1_per_μm_eV": 1.43, "onset_above_band_gap_eV": 0.23, "onset_of_direct_absorption_at_10_per_μm_eV": 2.95, "direct_absorption_at_589_nm_per_μm": 4.1, "efficiency_of_an_ideal_solar_cell_0.5_μm_thick_by_direct_absorption_percent": 24.9}, "ground_state": {"method": "r²SCAN+rVV10", "program": "dft", "energy_above_hull_meV_per_atom": 37, "magnetic_order": "none"}, "notes_on_the_results": {"notes": ["Every transition is moved up by 0.55 eV, which makes the least direct gap 1.37 eV, as in HSE06. The band gap in HSE06 is 1.20 eV, and without phonons nothing is absorbed between the two.", "The transition across r²SCAN+rVV10's least direct gap, at Γ, is allowed: its Kane energy 2|p|²/m is 1.99 eV, as a mean over polarisations (3.0 across c and 0.00 along c). That is summed over the 2 transitions within about 0.03 eV of the lowest.", "Some polarisation reaches 1 per μm at 1.40 eV, and at 1.86 eV all of them do, a spread of 0.46 eV. By axis, it is first reached at 1.40 eV across c and 1.86 eV along c.", "Up to 8 eV, the mean ε₂, smoothed, has a peak of 8.9 at 6.7 eV.", "Light of 589 nm lies above the direct gap, so the index there is the real part of a complex one, which we haven't tested and which can change fast with the wavelength. The mean index rises by 0.0301 from 656 to 486 nm, for an Abbe number of 58.0, which doesn't count, since the crystal absorbs at or near those wavelengths.", "Sunlight (AM1.5G) offers 40.1 mA/cm² above the band gap of 1.20 eV, of which a film 500 nm thick on a mirror, with no reflection at its front, absorbs 30.2 by direct transitions. With only the radiative loss of a perfect absorber with that gap, a film's efficiency would be 24.9%."]}, "run_times": {"this_property": ["HSE06 single point with band energies (14 atoms, 75 k-points, bands at 4 k-points): 73 s on 16 vCPUs (AMD EPYC).", "r²SCAN+rVV10 single point with independent-particle optics, 2 runs (14 atoms, 100 k-points): 46 s (1 k-point for the optics, 22 empty bands) and 11 min (68 empty bands) on 4 vCPUs (AMD EPYC).", "Together these used 68 vCPU-minutes."]}}